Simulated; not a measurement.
{"formula": "Mg2Pd5Au", "space_group": "I4/mmm", "property": "electric field gradients and quadrupole couplings", "method": {"name": "r²SCAN", "program": "our DFT code", "known_error": "These runs use's own PAW data, which differ from the ground state's."}, "notes": ["The gradients are for atoms at rest. Vzz is the tensor's principal value of largest size. A coupling is the size of eQVzz/h, for the isotope's tabulated quadrupole moment Q (Stone, IAEA, INDC(NDS)-0833, 2021). A site's number counts its element's sites in the structure's order.", "Spin–orbit coupling is left out, which can move the gradients at and beside Au. In our tests it moved some heavy elements' by next to nothing, and Bi's in Bi₂Se₃ by over half."], "caution": "Some of these results are doubtful; see the notes after them.", "structure": {"cell": {"a": 5.638, "c": 7.807}, "sites": [["Mg", "4c", 0, 0.5, 0], ["Pd", "2a", 0, 0, 0], ["Pd", "8f", 0.25, 0.25, 0.25], ["Au", "2b", 0, 0, 0.5]], "relaxed_in": "r²SCAN", "starting_structure": "a calculated one from the Alexandria database"}, "values": {"sites": {"Mg": {"Vzz_1e21_V_per_m2": 0.18, "asymmetry": 0.23, "isotope": "25Mg", "quadrupole_coupling_size_MHz": 0.878, "highest_NQR_line_MHz": 0.261}, "Pd1": {"Vzz_1e21_V_per_m2": -4.83, "asymmetry": 0.0, "isotope": "105Pd", "quadrupole_coupling_size_MHz": 77.1, "highest_NQR_line_MHz": 23.1}, "Pd2": {"Vzz_1e21_V_per_m2": -5.37, "asymmetry": 0.04, "isotope": "105Pd", "quadrupole_coupling_size_MHz": 85.6, "highest_NQR_line_MHz": 25.7}, "Au": {"Vzz_1e21_V_per_m2": -13.9, "asymmetry": 0.0, "Vzz_axis": "along c", "isotope": "197Au", "quadrupole_coupling_size_MHz": 184, "highest_NQR_line_MHz": 92.2}}}, "ground_state": {"method": "r²SCAN", "program": "our DFT code", "energy_above_hull_meV_per_atom": 13, "magnetic_order": "none"}, "notes_on_the_results": {"notes": ["By Löwdin's projections in our DFT code, Au's d orbitals hold 9.76 electrons, and dxy + dx²−y² − (dxz + dyz)/2 − dz² is +0.02, with z along the axis of Vzz. These counts move charge from anions to cations, so they compare only between sites with like neighbours, and to about 0.03 electron. A positive imbalance makes Vzz more positive, but uneven p orbitals, which aren't counted, often outweigh it.", "The gradient at Pd1 and Pd2 is what is left of large parts that cancel. In our repeats of gradients over 0.3 × 10²¹ V/m² that passed our other checks, our DFT code's and VASP's sizes differed by over a quarter at 3 of 36 sites of Pd.", "The gradient at Au is less sure than the known error says. Those of linear gold(I) were 11 to 38% too small, and those of square-planar gold(III) up to 1.9 mm/s off, most of all where the measured one is near zero.", "At Mg, Pd1 and Pd2, a coarser mesh of k-points may change the gradient by up to a quarter, or by 0.04 × 10²¹ V/m² where it is small."]}, "run_times": {"this_property": ["Our DFT code, r²SCAN single point with electric field gradients (8 atoms, 15×15×15 k-mesh): 77 s on 4 vCPUs (Intel Xeon).", "Our DFT code, r²SCAN single point with electric field gradients on a coarser k-mesh as a check (8 atoms, 1,536 k-points): 54 s on 4 vCPUs (Intel Xeon).", "Our DFT code, r²SCAN single point (8 atoms, 9×9×9 k-mesh): 21 s on 4 vCPUs (AMD EPYC).", "Together these used 10 vCPU-minutes."]}}